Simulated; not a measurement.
{"formula": "PdIrTeO6", "space_group": "P-31c", "property": "band gap", "method": {"name": "HSE06, without phonons or spin–orbit coupling", "program": "dft", "known_error": "In our one test on a magnet of a 4d or 5d metal HSE06's gap was about 2 eV wider than the measured one, and in 44 magnetic insulators of 3d metals it missed by 0.7 eV on average."}, "notes": ["The least direct gap is taken within one spin.", "HSE06 with spin–orbit coupling isn't set up here for magnets.", "Spin–orbit coupling, which is left out, may change this gap.", "The remaining notes are on the crystal's structure and ground state.", "Without a U, r²SCAN can turn an insulating oxide or halide with moments into a metal.", "r²SCAN can give a metal moments that are too large, or that the real one lacks, and can choose the wrong order."], "caution": "Some of these results are doubtful; see the notes after them.", "values": {"band_gap_eV": 0.58, "gap_type": "indirect", "valence_top_at": "Γ", "conduction_bottom_at": "M", "least_direct_gap_eV": 0.63, "least_direct_gap_at": "M", "band_gap_with_spin_orbit_eV": null}, "structure": {"cell": {"a": 5.199, "c": 9.028}, "sites": [["Pd", "2b", 0, 0, 0], ["Ir", "2c", "1/3", "2/3", 0.25], ["Te", "2d", "2/3", "1/3", 0.25], ["O", "12i", -0.0039, 0.3583, 0.1322]], "relaxed_in": "r²SCAN", "starting_structure": "a calculated one from the Alexandria database"}, "ground_state": {"method": "r²SCAN", "program": "dft", "energy_above_hull_meV_per_atom": 86, "band_gap_eV": 0.0, "band_gap_with_spin_orbit_eV": 0.0, "magnetic_order": "ferrimagnetic"}, "notes_on_the_results": {"notes": ["Both edges belong to the majority spin.", "HSE06's state is the lower of two that were found with the d or f orbitals filled differently, by 1 meV per atom.", "HSE06 can hold up moments and open a false gap in a compound of a 4d or 5d metal that is really a metal, as many ruthenates and molybdates are.", "The structure was relaxed as a metal's, since r²SCAN leaves it no gap.", "The remaining notes are on the crystal's structure and ground state.", "Spin–orbit coupling takes the ground state's density of states at the Fermi level from 0.34 to 0.26 per eV per atom."]}, "run_times": {"this_property": ["HSE06 single point with band energies (18 atoms, 75 k-points, bands at 15 k-points, spin-polarised): 2.5 min on 16 vCPUs (AMD EPYC).", "PBEsol+U single point, 4 runs (18 atoms, 18 k-points, spin-polarised): 14 to 16 s each on 4 vCPUs, summing to 58 s.", "PBEsol+U search for the lowest filling of the orbitals (18 atoms, 18 k-points, spin-polarised, light settings): 4.3 min on 4 vCPUs (AMD EPYC).", "PBEsol+U single point, 5 runs (18 atoms, 18 k-points, spin-polarised): 29 to 86 s each on 4 vCPUs (AMD EPYC), summing to 4.7 min.", "HSE06 single point with band energies (18 atoms, 75 k-points, bands at 15 k-points, spin-polarised): 68 min on 16 vCPUs (AMD EPYC).", "HSE06 single point with band energies (18 atoms, 75 k-points, bands at 9 k-points, spin-polarised): 5.7 min on 16 vCPUs (AMD EPYC).", "Together these used 21 vCPU-hours."]}}